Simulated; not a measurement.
{"material": "TiSi on CdS(0001)", "family": "semiconductors under one contact", "design": {"semiconductor": "CdS", "face": "(0001)", "contact": "TiSi"}, "name": "TiSi on CdS(0001)", "semiconductor": "CdS", "semiconductor_face": "(0001)", "contact": "TiSi", "contact_structure": "FeB type", "contact_space_group": "Pnma", "spin": "none, so any magnetic order is left out", "terminating_element": null, "segregated_element": null, "method": "Periodic cells of alternating semiconductor and contact, each with two interfaces and its own orientation of the contact, which takes the strain. The learned potential PET-MAD chose each cell's endings and arrangement. Our DFT code then relaxed all but the semiconductor's middle in r²SCAN (PAW, 480 eV). A barrier joins r²SCAN's Fermi level to the bulk's HSE06 band edges through the electrostatic potential in that middle, with spin–orbit coupling in the valence edge. It is the named face's, and the interface energy is the mean of that face's and the opposite one's. The interface energy is against the bulk semiconductor and the strained contact, whose strain energy is the learned potential's, at the chemical potentials given, which are in the middle of any range that is left free, and against the pure element for any added atoms. That with no reservoir has each cell at the potentials that favour it least, of those that the two crystals allow. A relaxation has settled once its forces are under 0.12 eV/Å and the next step promises under 0.03 eV, or once they are under 0.35 eV/Å and two steps have gained under 0.03 eV.", "check_against_measurements": {"summary": "The calculated electron barriers were compared with 84 published values, for cleanly laid metals and a few silicides on 16 semiconductors, and their difference between two semiconductors under one contact was 0.42 eV off (root mean square), or 0.38 eV without two partly finished cases. Diamond, SiC, GaN and ZnO were then set aside, as their barriers had been 0.6 to 1.2 eV off in separate checks of changing the contact, and on the other eleven it was 0.30 eV off, against 0.58 eV for predicting none, with barriers that were 0.16 eV too low on average, and nearly 0.4 eV on ZnS, ZnTe and CdTe. The difference between two contacts on one III–V crystal was worse than predicting none, and so was that between two nitrides or other such compounds on Si or Ge. On Ge, counting a later comparison, six of the seven contacts that were calculated under 0.35 eV measure 0.49 to 0.60. The ordered alloys, InAs, GaSb, AlSb, AlP, BP, BAs, BeTe, CdSe, the polar faces of CdS, compound contacts on any of these but Si and Ge, hole barriers, interface energies and the effect of changing the face are unchecked.", "properties": {"electron barrier": {"bar": "missed, with an error in a change of 0.42 eV, against a bar of 0.40 and 1.50 for predicting no change, once two partly finished cases are counted", "least_change_taken_as_resolved": "0.45 eV"}}, "failed": {"a barrier's change between two contacts on one III–V crystal": "an error in a change of 0.22 eV, against a bar of 0.40 and 0.17 for predicting no change", "a barrier's change between two nitrides or other such compounds on Si or Ge": "an error in a change of 0.36 eV, against a bar of 0.40 and 0.26 for predicting no change"}}, "notes": ["on this polar face the barrier is rough, as the potential's slope in the semiconductor's middle is followed in a straight line to the face", "every interface is clean and at 0 K; the search lets the outer 3 to 4 Å of each crystal mix, which for a reactive metal can take up most or all of the contact, as that may be only 11 Å thick", "the search is short and can miss the lowest arrangement, and the barriers have no image lowering or band bending", "the k-mesh is shifted to leave out the zone's centre, so states at a band's very edge aren't sampled; a negative barrier means that the Fermi level lies in the band, and its size is rough", "VASP supplied the band edges' small steps from the k-mesh to the true extrema, and the spin–orbit shift", "the search could add or remove outer atoms, so the element that meets the contact needn't be the one that usually ends this face"], "caution": "Some of these results are doubtful; see the notes after them.", "electron_barrier_eV": -0.14, "hole_barrier_eV": 2.3, "hse06_band_gap_eV": 2.16, "interface_energy_J_per_m2": -0.28, "interface_energy_with_no_reservoir_J_per_m2": 1.05, "values_are": "means over the cells", "cells_without_a_result": 0, "barrier_standard_error_eV": 0.08, "barrier_standard_error_is": "from the 0.14 eV by which such a contact's cells usually scatter", "chemical_potentials_against_the_elements_eV": {"Cd": -0.81, "S": -0.81, "Ti": -0.8, "Si": -0.8}, "cells": [{"contact_face": "(100)", "contact_strains_percent": [-0.6, -2.5], "area_angstrom2": 105.4, "formula": "Cd49S58Si48Ti61", "electron_barrier_eV": -0.13, "hole_barrier_eV": 2.29, "interface_energy_J_per_m2": -0.35, "rough_electron_barrier_at_the_opposite_face_eV": 0.01, "depth_of_the_deepest_atom_whose_bonding_differs_from_the_bulks_angstrom": 4.2, "k_mesh": [4, 2, 1], "largest_force_eV_per_angstrom": 0.092, "relaxation_settled": true, "thickest_mixed_layer_angstrom": 0.9, "contact_atoms": 109, "contact_atoms_over_3.6_angstrom_from_the_semiconductors": 70, "structure_from_the_learned_potential": {"lattice_angstrom": [[0.0, 7.223, 0.0], [-14.596, -3.612, 0.0], [1.475, 3.234, 40.454]], "species": ["Si", "Si", "Si", "Si", "Si", "Si", "Si", "Si", "Si", "Si", "Si", "Si", "Ti", "Ti", "Ti", "Ti", "Ti", "Ti", "Ti", "Ti", "Ti", "Ti", "Ti", "Ti", "S", "S", "S", "S", "S", "S", "S", "S", "Cd", "Cd", "Cd", "Cd", "Cd", "Cd", "Cd", "S", "S", "S", "S", "S", "S", "S", "Cd", "Cd", "Cd", "Cd", "Cd", "Cd", "Cd", "S", "S", "S", "S", "S", "S", "S", "Cd", "Cd", "Cd", "Cd", "Cd", "Cd", "Cd", "S", "S", "S", "S", "S", "S", "S", "Cd", "Cd", "Cd", "Cd", "Cd", "Cd", "Cd", "S", "S", "S", "S", "S", "S", "S", "Cd", "Cd", "Cd", "Cd", "Cd", "Cd", "Cd", "S", "S", "S", "S", "S", "S", "S", "Cd", "Cd", "Cd", "Cd", "Cd", "Cd", "Cd", "S", "S", "S", "S", "S", "S", "S", "Cd", "Cd", "Cd", "Cd", "Cd", "Cd", "Cd", "Ti", "S", "S", "S", "S", "S", "S", "S", "S", "Ti", "Ti", "Ti", "Ti", "Ti", "Ti", "Ti", "Ti", "Ti", "Ti", "Ti", "Ti", "Si", "Si", "Si", "Si", "Si", "Si", "Si", "Si", "Si", "Si", "Si", "Si", "Ti", "Ti", "Ti", "Ti", "Ti", "Ti", "Ti", "Ti", "Ti", "Ti", "Ti", "Ti", "Si", "Si", "Si", "Si", "Si", "Si", "Si", "Si", "Si", "Si", "Si", "Si", "Ti", "Ti", "Ti", "Ti", "Ti", "Ti", "Ti", "Ti", "Ti", "Ti", "Ti", "Ti", "Si", "Si", "Si", "Si", "Si", "Si", "Si", "Si", "Si", "Si", "Si", "Si", "Ti", "Ti", "Ti", "Ti", "Ti", "Ti", "Ti", "Ti", "Ti", "Ti", "Ti", "Ti"], "cartesian_positions_angstrom": [[-7.774, 1.176, -16.4], [-7.77, 4.791, -16.397], [-2.911, 1.162, -16.393], [-2.904, 4.777, -16.39], [-12.633, -2.45, -16.374], [-12.617, 1.166, -16.359], [-4.298, 2.979, -15.759], [-14.024, -0.628, -15.743], [-9.158, -0.63, -15.735], [-9.153, 2.989, -15.711], [-4.288, -0.645, -15.694], [-14.003, 2.951, -15.666], [-6.641, 2.982, -14.972], [-1.771, 2.963, -14.962], [-1.754, 6.575, -14.961], [-6.638, -0.622, -14.958], [-11.482, -0.658, -14.922], [-11.476, 2.981, -14.908], [-9.029, 1.166, -13.974], [-13.913, -2.358, -13.953], [-9.04, 4.828, -13.943], [-4.202, 1.244, -13.929], [-4.19, 4.701, -13.882], [-13.896, 1.064, -13.826], [-1.746, 1.092, -13.294], [-6.596, 4.805, -13.295], [-1.724, 4.816, -13.275], [-11.382, 1.165, -13.262], [-6.629, 1.185, -13.265], [-11.447, -2.465, -13.243], [-4.195, 2.921, -12.067], [-14.043, -0.898, -11.99], [-8.805, -0.584, -11.576], [-4.195, -0.56, -11.574], [-9.592, 3.293, -11.491], [-14.103, 3.308, -11.47], [-6.667, 3.065, -11.209], [-1.824, 3.1, -11.13], [-12.65, 0.932, -10.959], [-10.461, 3.61, -9.042], [-8.311, -0.028, -9.055], [-4.199, -0.009, -9.006], [-0.055, 0.119, -8.95], [-6.353, 3.576, -8.789], [-2.082, 3.662, -8.732], [-12.382, 0.128, -8.661], [-4.206, 2.383, -8.057], [-10.295, -1.256, -8.041], [-6.258, -1.184, -8.048], [-2.11, 6.128, -8.034], [-14.522, -1.116, -8.025], [-8.481, 2.334, -8.021], [-12.571, 2.612, -7.99], [-14.596, -1.204, -5.5], [-10.426, -1.204, -5.5], [-12.511, 2.408, -5.5], [-6.256, -1.204, -5.5], [-8.341, 2.408, -5.5], [-2.085, 6.019, -5.5], [-4.17, 2.408, -5.5], [-12.511, 0.0, -4.666], [-8.341, 0.0, -4.666], [-10.426, 3.612, -4.666], [-4.17, 0.0, -4.666], [-6.256, 3.612, -4.666], [0.0, 0.0, -4.666], [-2.085, 3.612, -4.666], [-12.511, 0.0, -2.112], [-8.341, 0.0, -2.112], [-10.426, 3.612, -2.112], [-4.17, 0.0, -2.112], [-6.256, 3.612, -2.112], [0.0, 0.0, -2.112], [-2.085, 3.612, -2.112], [-14.596, -1.204, -1.277], [-10.426, -1.204, -1.277], [-12.511, 2.408, -1.277], [-6.256, -1.204, -1.277], [-8.341, 2.408, -1.277], [-2.085, 6.019, -1.277], [-4.17, 2.408, -1.277], [-14.596, -1.204, 1.277], [-10.426, -1.204, 1.277], [-12.511, 2.408, 1.277], [-6.256, -1.204, 1.277], [-8.341, 2.408, 1.277], [-2.085, 6.019, 1.277], [-4.17, 2.408, 1.277], [-12.511, 0.0, 2.112], [-8.341, 0.0, 2.112], [-10.426, 3.612, 2.112], [-4.17, 0.0, 2.112], [-6.256, 3.612, 2.112], [0.0, 0.0, 2.112], [-2.085, 3.612, 2.112], [-12.511, 0.0, 4.666], [-8.341, 0.0, 4.666], [-10.426, 3.612, 4.666], [-4.17, 0.0, 4.666], [-6.256, 3.612, 4.666], [0.0, 0.0, 4.666], [-2.085, 3.612, 4.666], [-14.596, -1.204, 5.5], [-10.426, -1.204, 5.5], [-12.511, 2.408, 5.5], [-6.256, -1.204, 5.5], [-8.341, 2.408, 5.5], [-2.085, 6.019, 5.5], [-4.17, 2.408, 5.5], [-4.213, 2.552, 7.992], [-14.499, -1.159, 8.023], [-6.346, -1.29, 8.054], [-12.357, 2.444, 8.123], [-8.426, 2.43, 8.11], [-10.397, -1.256, 8.125], [-2.145, 6.1, 8.142], [-4.37, 0.124, 8.424], [-10.263, 3.838, 9.662], [-14.442, -3.599, 8.651], [-2.042, 3.543, 8.675], [-8.36, 0.035, 8.833], [-12.41, 0.051, 8.908], [-6.368, 3.529, 9.038], [-2.64, 6.174, 10.759], [-4.341, 4.447, 10.986], [-1.097, 0.791, 11.01], [-1.114, 4.34, 11.068], [-4.317, 0.724, 11.05], [-7.7, -0.973, 11.525], [-12.427, -0.967, 11.563], [-7.619, 2.631, 11.576], [-12.415, 2.587, 11.662], [-5.282, 2.608, 12.321], [-14.77, 2.606, 12.396], [-14.793, -1.052, 12.409], [-5.354, -1.031, 12.377], [-10.046, 2.715, 12.361], [-10.052, -1.152, 12.359], [-2.743, 4.428, 13.044], [-2.724, 0.739, 13.057], [-7.647, 0.804, 13.256], [-7.661, 4.415, 13.278], [-12.451, -2.811, 13.317], [-12.443, 0.785, 13.315], [-10.144, 4.404, 14.185], [-10.118, 0.789, 14.045], [-0.393, 4.4, 14.172], [-0.396, 0.782, 14.193], [-5.306, 0.799, 14.144], [-5.309, 4.393, 14.155], [-3.801, 2.594, 14.54], [-3.837, -1.018, 14.583], [-8.729, 2.599, 14.753], [-13.577, -1.016, 14.79], [-8.733, -1.007, 14.753], [-13.576, 2.594, 14.796], [-1.523, 6.2, 15.595], [-6.358, -1.011, 15.616], [-11.214, -0.995, 15.64], [-1.516, 2.596, 15.597], [-6.351, 2.594, 15.617], [-11.211, 2.576, 15.641], [-13.657, 0.787, 16.586], [-3.917, 4.392, 16.477], [-8.783, 4.407, 16.571], [-13.656, -2.822, 16.587], [-3.918, 0.796, 16.474], [-8.793, 0.792, 16.554], [-1.42, 4.402, 17.448], [-6.263, 4.405, 17.455], [-11.138, -2.82, 17.471], [-1.42, 0.788, 17.445], [-6.264, 0.793, 17.455], [-11.134, 0.791, 17.484], [-12.563, 2.597, 18.055], [-2.853, 6.208, 18.0], [-7.694, -1.01, 18.035], [-12.562, -1.016, 18.056], [-2.849, 2.595, 18.004], [-7.695, 2.597, 18.034], [-0.332, 6.206, 18.945], [-5.184, -1.014, 18.941], [-10.046, -1.017, 18.96], [-0.331, 2.594, 18.944], [-5.183, 2.598, 18.938], [-10.046, 2.6, 18.96], [-12.488, 0.79, 19.882], [-2.76, 4.404, 19.85], [-7.622, 4.404, 19.867], [-12.487, -2.825, 19.882], [-2.76, 0.787, 19.851], [-7.622, 0.792, 19.868], [-0.408, 4.4, 20.785], [-5.27, 4.406, 20.778], [-10.135, 4.404, 20.795], [-0.408, 0.789, 20.783], [-5.269, 0.793, 20.777], [-10.137, 0.791, 20.796], [-13.577, 2.594, 21.37], [-3.843, -1.014, 21.357], [-8.708, -1.012, 21.365], [-13.576, -1.016, 21.364], [-3.841, 2.599, 21.348], [-8.707, 2.599, 21.366], [-1.496, 6.206, 22.259], [-6.36, -1.01, 22.258], [-11.227, -1.023, 22.281], [-1.499, 2.591, 22.262], [-6.357, 2.6, 22.254], [-11.223, 2.6, 22.275], [-13.649, 0.774, 23.219], [-3.924, 4.392, 23.202], [-8.785, 4.408, 23.21], [-13.65, -2.815, 23.21], [-3.924, 0.803, 23.199], [-8.79, 0.79, 23.211]]}, "structure_relaxed_in_r2scan": {"lattice_angstrom": [[0.0, 7.223, 0.0], [-14.596, -3.612, 0.0], [1.466, 3.235, 40.424]], "species": ["Si", "Si", "Si", "Si", "Si", "Si", "Si", "Si", "Si", "Si", "Si", "Si", "Ti", "Ti", "Ti", "Ti", "Ti", "Ti", "Ti", "Ti", "Ti", "Ti", "Ti", "Ti", "S", "S", "S", "S", "S", "S", "S", "S", "Cd", "Cd", "Cd", "Cd", "Cd", "Cd", "Cd", "S", "S", "S", "S", "S", "S", "S", "Cd", "Cd", "Cd", "Cd", "Cd", "Cd", "Cd", "S", "S", "S", "S", "S", "S", "S", "Cd", "Cd", "Cd", "Cd", "Cd", "Cd", "Cd", "S", "S", "S", "S", "S", "S", "S", "Cd", "Cd", "Cd", "Cd", "Cd", "Cd", "Cd", "S", "S", "S", "S", "S", "S", "S", "Cd", "Cd", "Cd", "Cd", "Cd", "Cd", "Cd", "S", "S", "S", "S", "S", "S", "S", "Cd", "Cd", "Cd", "Cd", "Cd", "Cd", "Cd", "S", "S", "S", "S", "S", "S", "S", "Cd", "Cd", "Cd", "Cd", "Cd", "Cd", "Cd", "Ti", "S", "S", "S", "S", "S", "S", "S", "S", "Ti", "Ti", "Ti", "Ti", "Ti", "Ti", "Ti", "Ti", "Ti", "Ti", "Ti", "Ti", "Si", "Si", "Si", "Si", "Si", "Si", "Si", "Si", "Si", "Si", "Si", "Si", "Ti", "Ti", "Ti", "Ti", "Ti", "Ti", "Ti", "Ti", "Ti", "Ti", "Ti", "Ti", "Si", "Si", "Si", "Si", "Si", "Si", "Si", "Si", "Si", "Si", "Si", "Si", "Ti", "Ti", "Ti", "Ti", "Ti", "Ti", "Ti", "Ti", "Ti", "Ti", "Ti", "Ti", "Si", "Si", "Si", "Si", "Si", "Si", "Si", "Si", "Si", "Si", "Si", "Si", "Ti", "Ti", "Ti", "Ti", "Ti", "Ti", "Ti", "Ti", "Ti", "Ti", "Ti", "Ti"], "cartesian_positions_angstrom": [[-7.77, 1.178, -16.414], [-7.765, 4.786, -16.412], [-2.914, 1.16, -16.403], [-2.908, 4.777, -16.403], [-12.625, -2.451, -16.391], [-12.615, 1.166, -16.368], [-4.296, 2.976, -15.768], [-14.016, -0.635, -15.755], [-9.148, -0.629, -15.756], [-9.151, 2.984, -15.736], [-4.282, -0.648, -15.705], [-13.996, 2.958, -15.677], [-6.647, 2.983, -14.978], [-1.766, 2.969, -14.98], [-1.769, 6.569, -14.98], [-6.642, -0.625, -14.98], [-11.48, -0.665, -14.937], [-11.491, 2.986, -14.917], [-9.01, 1.171, -13.999], [-13.898, -2.348, -13.963], [-9.01, 4.814, -13.985], [-4.181, 1.253, -13.949], [-4.155, 4.686, -13.903], [-13.863, 1.068, -13.881], [-1.735, 1.096, -13.35], [-6.578, 4.811, -13.329], [-1.689, 4.794, -13.314], [-11.365, 1.162, -13.274], [-6.617, 1.17, -13.297], [-11.408, -2.471, -13.257], [-4.211, 2.893, -12.007], [-14.034, -1.034, -11.863], [-8.797, -0.632, -11.587], [-4.181, -0.572, -11.615], [-9.618, 3.336, -11.482], [-14.114, 3.382, -11.463], [-6.719, 3.08, -11.277], [-1.834, 3.126, -11.181], [-12.768, 0.973, -11.018], [-10.463, 3.621, -9.0], [-8.311, -0.01, -9.03], [-4.199, -0.01, -9.002], [-0.052, 0.102, -8.909], [-6.346, 3.578, -8.801], [-2.076, 3.656, -8.735], [-12.399, 0.127, -8.69], [-4.205, 2.376, -8.086], [-10.309, -1.229, -8.063], [-6.257, -1.187, -8.069], [-2.122, 6.118, -8.05], [-14.522, -1.123, -8.044], [-8.461, 2.352, -8.038], [-12.564, 2.584, -8.001], [-14.596, -1.204, -5.5], [-10.426, -1.204, -5.5], [-12.511, 2.408, -5.5], [-6.256, -1.204, -5.5], [-8.341, 2.408, -5.5], [-2.085, 6.019, -5.5], [-4.17, 2.408, -5.5], [-12.511, 0.0, -4.666], [-8.341, 0.0, -4.666], [-10.426, 3.612, -4.666], [-4.17, 0.0, -4.666], [-6.256, 3.612, -4.666], [0.0, 0.0, -4.666], [-2.085, 3.612, -4.666], [-12.511, 0.0, -2.112], [-8.341, 0.0, -2.112], [-10.426, 3.612, -2.112], [-4.17, 0.0, -2.112], [-6.256, 3.612, -2.112], [0.0, 0.0, -2.112], [-2.085, 3.612, -2.112], [-14.596, -1.204, -1.277], [-10.426, -1.204, -1.277], [-12.511, 2.408, -1.277], [-6.256, -1.204, -1.277], [-8.341, 2.408, -1.277], [-2.085, 6.019, -1.277], [-4.17, 2.408, -1.277], [-14.596, -1.204, 1.277], [-10.426, -1.204, 1.277], [-12.511, 2.408, 1.277], [-6.256, -1.204, 1.277], [-8.341, 2.408, 1.277], [-2.085, 6.019, 1.277], [-4.17, 2.408, 1.277], [-12.511, 0.0, 2.112], [-8.341, 0.0, 2.112], [-10.426, 3.612, 2.112], [-4.17, 0.0, 2.112], [-6.256, 3.612, 2.112], [0.0, 0.0, 2.112], [-2.085, 3.612, 2.112], [-12.511, 0.0, 4.666], [-8.341, 0.0, 4.666], [-10.426, 3.612, 4.666], [-4.17, 0.0, 4.666], [-6.256, 3.612, 4.666], [0.0, 0.0, 4.666], [-2.085, 3.612, 4.666], [-14.596, -1.204, 5.5], [-10.426, -1.204, 5.5], [-12.511, 2.408, 5.5], [-6.256, -1.204, 5.5], [-8.341, 2.408, 5.5], [-2.085, 6.019, 5.5], [-4.17, 2.408, 5.5], [-4.204, 2.54, 7.977], [-14.502, -1.171, 8.017], [-6.342, -1.318, 8.037], [-12.385, 2.438, 8.1], [-8.388, 2.433, 8.096], [-10.406, -1.235, 8.094], [-2.138, 6.087, 8.1], [-4.375, 0.108, 8.464], [-10.221, 3.906, 9.718], [-14.463, -3.615, 8.706], [-2.047, 3.53, 8.754], [-8.349, 0.033, 8.838], [-12.419, 0.051, 8.935], [-6.336, 3.51, 9.119], [-2.645, 6.173, 10.742], [-4.354, 4.469, 10.983], [-1.117, 0.796, 11.038], [-1.136, 4.342, 11.091], [-4.337, 0.709, 11.049], [-7.712, -0.978, 11.531], [-12.406, -0.967, 11.569], [-7.635, 2.622, 11.599], [-12.409, 2.574, 11.657], [-5.281, 2.615, 12.32], [-14.748, 2.608, 12.436], [-14.774, -1.04, 12.432], [-5.365, -1.032, 12.417], [-10.053, 2.704, 12.36], [-10.039, -1.129, 12.378], [-2.763, 4.471, 13.036], [-2.752, 0.701, 13.045], [-7.646, 0.809, 13.264], [-7.65, 4.409, 13.292], [-12.462, -2.829, 13.334], [-12.47, 0.792, 13.33], [-10.131, 4.402, 14.188], [-10.121, 0.795, 14.067], [-0.39, 4.398, 14.194], [-0.386, 0.784, 14.207], [-5.301, 0.799, 14.16], [-5.304, 4.389, 14.174], [-3.777, 2.592, 14.52], [-3.836, -1.021, 14.612], [-8.722, 2.596, 14.764], [-13.563, -1.018, 14.794], [-8.729, -1.003, 14.755], [-13.569, 2.593, 14.814], [-1.521, 6.205, 15.612], [-6.356, -1.014, 15.628], [-11.202, -1.002, 15.656], [-1.501, 2.593, 15.618], [-6.348, 2.594, 15.631], [-11.205, 2.582, 15.657], [-13.661, 0.783, 16.592], [-3.914, 4.386, 16.483], [-8.79, 4.408, 16.581], [-13.66, -2.816, 16.595], [-3.915, 0.802, 16.484], [-8.795, 0.795, 16.57], [-1.424, 4.4, 17.453], [-6.257, 4.403, 17.461], [-11.143, -2.822, 17.482], [-1.426, 0.787, 17.454], [-6.259, 0.791, 17.461], [-11.141, 0.788, 17.486], [-12.571, 2.595, 18.04], [-2.864, 6.206, 17.988], [-7.696, -1.012, 18.023], [-12.567, -1.017, 18.045], [-2.856, 2.594, 17.994], [-7.698, 2.597, 18.024], [-0.341, 6.204, 18.924], [-5.193, -1.015, 18.935], [-10.054, -1.017, 18.94], [-0.341, 2.594, 18.922], [-5.192, 2.596, 18.927], [-10.056, 2.596, 18.94], [-12.497, 0.792, 19.865], [-2.769, 4.403, 19.836], [-7.626, 4.404, 19.853], [-12.495, -2.826, 19.868], [-2.766, 0.788, 19.836], [-7.626, 0.793, 19.855], [-0.414, 4.397, 20.762], [-5.272, 4.402, 20.759], [-10.14, 4.403, 20.772], [-0.413, 0.789, 20.761], [-5.272, 0.794, 20.76], [-10.142, 0.79, 20.774], [-13.579, 2.592, 21.338], [-3.844, -1.016, 21.319], [-8.712, -1.014, 21.331], [-13.576, -1.019, 21.33], [-3.84, 2.596, 21.316], [-8.712, 2.598, 21.33], [-1.497, 6.206, 22.215], [-6.355, -1.01, 22.211], [-11.224, -1.024, 22.238], [-1.494, 2.592, 22.222], [-6.355, 2.601, 22.212], [-11.223, 2.6, 22.234], [-13.656, 0.775, 23.168], [-3.929, 4.394, 23.151], [-8.792, 4.406, 23.162], [-13.653, -2.816, 23.166], [-3.929, 0.798, 23.149], [-8.793, 0.794, 23.16]]}}, {"contact_face": "(100)", "contact_strains_percent": [4.5, -0.6], "area_angstrom2": 75.3, "formula": "Cd34S42Si40Ti48", "electron_barrier_eV": -0.03, "hole_barrier_eV": 2.19, "interface_energy_J_per_m2": -0.45, "rough_electron_barrier_at_the_opposite_face_eV": 0.52, "k_mesh": [4, 4, 1], "largest_force_eV_per_angstrom": 0.066, "relaxation_settled": true, "thickest_mixed_layer_angstrom": 0.0, "contact_atoms": 88, "contact_atoms_over_3.6_angstrom_from_the_semiconductors": 61, "structure_from_the_learned_potential": {"lattice_angstrom": [[0.0, 7.223, 0.0], [-10.426, -3.612, 0.0], [-2.252, -1.162, 43.219]], "species": ["Ti", "Ti", "Ti", "Ti", "Si", "Si", "Si", "Si", "Si", "Si", "Si", "Si", "Ti", "Ti", "Ti", "Ti", "Ti", "Ti", "Ti", "Ti", "S", "S", "S", "S", "S", "S", "Cd", "Cd", "Cd", "Cd", "S", "S", "S", "S", "S", "Cd", "Cd", "Cd", "Cd", "Cd", "S", "S", "S", "S", "S", "Cd", "Cd", "Cd", "Cd", "Cd", "S", "S", "S", "S", "S", "Cd", "Cd", "Cd", "Cd", "Cd", "S", "S", "S", "S", "S", "Cd", "Cd", "Cd", "Cd", "Cd", "S", "S", "S", "S", "S", "Cd", "Cd", "Cd", "Cd", "Cd", "S", "S", "S", "S", "S", "Cd", "Cd", "Cd", "Cd", "Cd", "S", "S", "S", "S", "S", "S", "Ti", "Ti", "Ti", "Ti", "Ti", "Ti", "Ti", "Ti", "Si", "Si", "Si", "Si", "Si", "Si", "Si", "Si", "Ti", "Ti", "Ti", "Ti", "Ti", "Ti", "Ti", "Ti", "Si", "Si", "Si", "Si", "Si", "Si", "Si", "Si", "Ti", "Ti", "Ti", "Ti", "Ti", "Ti", "Ti", "Ti", "Si", "Si", "Si", "Si", "Si", "Si", "Si", "Si", "Ti", "Ti", "Ti", "Ti", "Ti", "Ti", "Ti", "Ti", "Si", "Si", "Si", "Si", "Si", "Si", "Si", "Si", "Ti", "Ti", "Ti", "Ti"], "cartesian_positions_angstrom": [[-9.198, 1.845, -16.889], [-9.198, -1.803, -16.889], [-3.994, 1.843, -16.817], [-3.994, 5.422, -16.818], [-1.312, 5.45, -16.088], [-1.314, 1.817, -16.087], [-6.488, 1.808, -15.937], [-6.488, -1.765, -15.937], [-8.032, 0.022, -15.505], [-7.974, 3.634, -15.429], [-2.814, 0.021, -15.389], [-2.733, 3.634, -15.359], [-0.022, 3.634, -14.753], [-0.026, 7.245, -14.745], [-5.203, 3.633, -14.547], [-5.368, 0.021, -14.333], [-8.088, -1.736, -13.679], [-8.089, 1.778, -13.68], [-2.421, 5.537, -13.552], [-2.422, 1.73, -13.553], [-10.4, -1.745, -13.031], [-10.398, 1.795, -13.031], [-4.716, 5.294, -12.828], [-4.713, 1.976, -12.826], [-7.152, 0.026, -12.344], [-2.304, 0.021, -11.795], [-6.712, 3.633, -11.567], [-2.208, 3.635, -11.33], [-9.547, 3.652, -11.21], [-4.799, 0.027, -10.971], [-6.232, 3.609, -9.044], [-8.362, 0.004, -9.074], [-10.319, 3.632, -8.858], [-2.061, 3.64, -8.825], [-4.289, -0.003, -8.585], [-2.046, 6.088, -8.08], [-10.311, -1.134, -8.043], [-8.253, 2.273, -8.04], [-4.185, 2.49, -8.028], [-6.501, -1.255, -8.015], [-10.426, -1.204, -5.5], [-6.256, -1.204, -5.5], [-8.341, 2.408, -5.5], [-2.085, 6.019, -5.5], [-4.17, 2.408, -5.5], [-8.341, 0.0, -4.666], [-4.17, 0.0, -4.666], [-6.256, 3.612, -4.666], [0.0, 0.0, -4.666], [-2.085, 3.612, -4.666], [-8.341, 0.0, -2.112], [-4.17, 0.0, -2.112], [-6.256, 3.612, -2.112], [0.0, 0.0, -2.112], [-2.085, 3.612, -2.112], [-10.426, -1.204, -1.277], [-6.256, -1.204, -1.277], [-8.341, 2.408, -1.277], [-2.085, 6.019, -1.277], [-4.17, 2.408, -1.277], [-10.426, -1.204, 1.277], [-6.256, -1.204, 1.277], [-8.341, 2.408, 1.277], [-2.085, 6.019, 1.277], [-4.17, 2.408, 1.277], [-8.341, 0.0, 2.112], [-4.17, 0.0, 2.112], [-6.256, 3.612, 2.112], [0.0, 0.0, 2.112], [-2.085, 3.612, 2.112], [-8.341, 0.0, 4.666], [-4.17, 0.0, 4.666], [-6.256, 3.612, 4.666], [0.0, 0.0, 4.666], [-2.085, 3.612, 4.666], [-10.426, -1.204, 5.5], [-6.256, -1.204, 5.5], [-8.341, 2.408, 5.5], [-2.085, 6.019, 5.5], [-4.17, 2.408, 5.5], [-0.04, 2.431, 8.019], [-8.319, 2.422, 8.068], [-2.047, 6.04, 8.029], [-4.19, 2.428, 8.081], [-6.254, -1.201, 8.174], [-4.11, 0.02, 8.852], [-6.264, 3.577, 8.955], [-8.403, 0.016, 8.862], [-2.075, 3.636, 8.845], [-0.005, 0.026, 8.834], [-9.743, 0.655, 11.147], [-2.752, 0.654, 11.174], [-9.823, 4.238, 11.25], [-2.67, 4.243, 11.283], [-6.26, 2.528, 11.658], [-6.265, -1.143, 11.732], [-3.853, 2.435, 12.42], [-3.86, 6.105, 12.415], [-8.646, -1.127, 12.404], [-8.646, 2.442, 12.417], [-1.002, 4.257, 13.164], [-1.043, 0.647, 13.168], [-6.25, 4.281, 13.448], [-6.242, 0.669, 13.437], [-3.596, 4.276, 14.204], [-3.59, 0.661, 14.227], [-8.703, 4.274, 14.225], [-8.698, 0.657, 14.237], [-10.259, 2.466, 14.607], [-10.261, -1.152, 14.607], [-5.043, 2.472, 14.86], [-5.04, -1.139, 14.868], [-2.297, 2.475, 15.514], [-2.294, 6.071, 15.515], [-7.547, -1.146, 15.65], [-7.547, 2.471, 15.646], [-10.166, -2.953, 16.531], [-4.944, 0.664, 16.649], [-10.167, 0.659, 16.532], [-4.942, 4.273, 16.648], [-2.413, 0.664, 17.388], [-7.648, 0.665, 17.46], [-2.414, 4.275, 17.393], [-7.648, 4.276, 17.463], [-0.928, 2.469, 17.982], [-6.157, 2.471, 18.054], [-0.928, 6.081, 17.982], [-6.157, -1.141, 18.054], [-3.62, 2.469, 18.84], [-8.864, 2.469, 18.848], [-3.62, 6.082, 18.84], [-8.864, -1.142, 18.847], [-1.023, 0.663, 19.83], [-6.244, 0.664, 19.876], [-1.022, 4.275, 19.83], [-6.244, 4.275, 19.876], [-3.539, 0.665, 20.676], [-8.757, 0.665, 20.685], [-3.539, 4.277, 20.676], [-8.757, 4.277, 20.685], [-10.245, -1.14, 21.268], [-5.023, 2.471, 21.282], [-10.244, 2.471, 21.271], [-5.024, -1.14, 21.28], [-2.328, 2.471, 22.091], [-7.546, 2.471, 22.115], [-2.328, 6.082, 22.09], [-7.547, -1.141, 22.118], [-10.14, -2.945, 23.108], [-4.946, 0.66, 23.114], [-10.14, 0.661, 23.108], [-4.947, 4.279, 23.114], [-2.421, 0.667, 23.923], [-7.638, 0.669, 23.96], [-2.421, 4.277, 23.923], [-7.638, 4.275, 23.96], [-0.931, 2.472, 24.511], [-6.148, 2.472, 24.549], [-0.922, 6.084, 24.5], [-6.157, -1.14, 24.563], [-3.64, 2.471, 25.341], [-8.835, 2.47, 25.404], [-3.638, 6.083, 25.329], [-8.839, -1.141, 25.386]]}, "structure_relaxed_in_r2scan": {"lattice_angstrom": [[0.0, 7.223, 0.0], [-10.426, -3.612, 0.0], [-2.26, -1.165, 43.132]], "species": ["Ti", "Ti", "Ti", "Ti", "Si", "Si", "Si", "Si", "Si", "Si", "Si", "Si", "Ti", "Ti", "Ti", "Ti", "Ti", "Ti", "Ti", "Ti", "S", "S", "S", "S", "S", "S", "Cd", "Cd", "Cd", "Cd", "S", "S", "S", "S", "S", "Cd", "Cd", "Cd", "Cd", "Cd", "S", "S", "S", "S", "S", "Cd", "Cd", "Cd", "Cd", "Cd", "S", "S", "S", "S", "S", "Cd", "Cd", "Cd", "Cd", "Cd", "S", "S", "S", "S", "S", "Cd", "Cd", "Cd", "Cd", "Cd", "S", "S", "S", "S", "S", "Cd", "Cd", "Cd", "Cd", "Cd", "S", "S", "S", "S", "S", "Cd", "Cd", "Cd", "Cd", "Cd", "S", "S", "S", "S", "S", "S", "Ti", "Ti", "Ti", "Ti", "Ti", "Ti", "Ti", "Ti", "Si", "Si", "Si", "Si", "Si", "Si", "Si", "Si", "Ti", "Ti", "Ti", "Ti", "Ti", "Ti", "Ti", "Ti", "Si", "Si", "Si", "Si", "Si", "Si", "Si", "Si", "Ti", "Ti", "Ti", "Ti", "Ti", "Ti", "Ti", "Ti", "Si", "Si", "Si", "Si", "Si", "Si", "Si", "Si", "Ti", "Ti", "Ti", "Ti", "Ti", "Ti", "Ti", "Ti", "Si", "Si", "Si", "Si", "Si", "Si", "Si", "Si", "Ti", "Ti", "Ti", "Ti"], "cartesian_positions_angstrom": [[-9.198, 1.847, -16.87], [-9.192, -1.801, -16.868], [-3.995, 1.845, -16.812], [-3.995, 5.43, -16.814], [-1.313, 5.451, -16.096], [-1.309, 1.816, -16.1], [-6.494, 1.806, -15.951], [-6.492, -1.761, -15.952], [-8.029, 0.022, -15.503], [-7.963, 3.636, -15.432], [-2.798, 0.024, -15.387], [-2.721, 3.634, -15.357], [-0.036, 3.636, -14.765], [-0.004, 7.244, -14.764], [-5.227, 3.634, -14.587], [-5.398, 0.024, -14.318], [-8.08, -1.765, -13.693], [-8.088, 1.81, -13.695], [-2.391, 5.529, -13.549], [-2.392, 1.745, -13.549], [-10.396, -1.737, -13.052], [-10.398, 1.786, -13.048], [-4.684, 5.291, -12.846], [-4.68, 1.979, -12.846], [-7.14, 0.031, -12.378], [-2.284, 0.022, -11.753], [-6.664, 3.632, -11.615], [-2.223, 3.626, -11.338], [-9.527, 3.648, -11.255], [-4.758, 0.026, -11.01], [-6.243, 3.609, -9.047], [-8.369, 0.005, -9.064], [-10.316, 3.628, -8.857], [-2.071, 3.636, -8.824], [-4.308, -0.004, -8.585], [-2.054, 6.092, -8.107], [-10.326, -1.146, -8.058], [-8.26, 2.284, -8.054], [-4.197, 2.489, -8.039], [-6.497, -1.258, -8.03], [-10.426, -1.204, -5.5], [-6.256, -1.204, -5.5], [-8.341, 2.408, -5.5], [-2.085, 6.019, -5.5], [-4.17, 2.408, -5.5], [-8.341, 0.0, -4.666], [-4.17, 0.0, -4.666], [-6.256, 3.612, -4.666], [0.0, 0.0, -4.666], [-2.085, 3.612, -4.666], [-8.341, 0.0, -2.112], [-4.17, 0.0, -2.112], [-6.256, 3.612, -2.112], [0.0, 0.0, -2.112], [-2.085, 3.612, -2.112], [-10.426, -1.204, -1.277], [-6.256, -1.204, -1.277], [-8.341, 2.408, -1.277], [-2.085, 6.019, -1.277], [-4.17, 2.408, -1.277], [-10.426, -1.204, 1.277], [-6.256, -1.204, 1.277], [-8.341, 2.408, 1.277], [-2.085, 6.019, 1.277], [-4.17, 2.408, 1.277], [-8.341, 0.0, 2.112], [-4.17, 0.0, 2.112], [-6.256, 3.612, 2.112], [0.0, 0.0, 2.112], [-2.085, 3.612, 2.112], [-8.341, 0.0, 4.666], [-4.17, 0.0, 4.666], [-6.256, 3.612, 4.666], [0.0, 0.0, 4.666], [-2.085, 3.612, 4.666], [-10.426, -1.204, 5.5], [-6.256, -1.204, 5.5], [-8.341, 2.408, 5.5], [-2.085, 6.019, 5.5], [-4.17, 2.408, 5.5], [-0.033, 2.426, 8.018], [-8.318, 2.412, 8.067], [-2.052, 6.032, 8.023], [-4.189, 2.422, 8.08], [-6.248, -1.202, 8.164], [-4.098, 0.013, 8.929], [-6.262, 3.575, 8.997], [-8.398, 0.002, 8.934], [-2.067, 3.629, 8.896], [-0.008, 0.017, 8.867], [-9.721, 0.671, 11.191], [-2.773, 0.66, 11.224], [-9.815, 4.245, 11.275], [-2.663, 4.24, 11.322], [-6.268, 2.529, 11.676], [-6.278, -1.129, 11.754], [-3.9, 2.457, 12.447], [-3.913, 6.088, 12.441], [-8.632, -1.136, 12.442], [-8.63, 2.451, 12.448], [-0.972, 4.25, 13.181], [-1.023, 0.654, 13.175], [-6.245, 4.294, 13.503], [-6.253, 0.663, 13.497], [-3.601, 4.277, 14.233], [-3.607, 0.659, 14.237], [-8.698, 4.273, 14.258], [-8.708, 0.656, 14.268], [-10.268, 2.469, 14.623], [-10.268, -1.158, 14.63], [-5.04, 2.472, 14.893], [-5.041, -1.137, 14.906], [-2.297, 2.466, 15.503], [-2.294, 6.078, 15.506], [-7.545, -1.143, 15.663], [-7.544, 2.471, 15.659], [-10.156, -2.952, 16.554], [-4.934, 0.668, 16.676], [-10.163, 0.664, 16.546], [-4.934, 4.275, 16.674], [-2.402, 0.663, 17.385], [-7.646, 0.664, 17.463], [-2.405, 4.273, 17.384], [-7.646, 4.275, 17.465], [-0.932, 2.469, 17.973], [-6.166, 2.471, 18.056], [-0.933, 6.08, 17.974], [-6.165, -1.141, 18.054], [-3.629, 2.468, 18.816], [-8.87, 2.47, 18.831], [-3.628, 6.08, 18.816], [-8.87, -1.14, 18.829], [-1.029, 0.664, 19.826], [-6.249, 0.664, 19.862], [-1.026, 4.274, 19.826], [-6.248, 4.276, 19.865], [-3.546, 0.663, 20.652], [-8.765, 0.663, 20.66], [-3.544, 4.274, 20.651], [-8.764, 4.277, 20.659], [-10.245, -1.142, 21.241], [-5.021, 2.47, 21.25], [-10.241, 2.47, 21.243], [-5.02, -1.142, 21.25], [-2.322, 2.47, 22.038], [-7.541, 2.469, 22.062], [-2.322, 6.082, 22.037], [-7.543, -1.143, 22.067], [-10.137, -2.946, 23.076], [-4.94, 0.662, 23.079], [-10.138, 0.659, 23.077], [-4.938, 4.277, 23.079], [-2.411, 0.665, 23.867], [-7.634, 0.667, 23.898], [-2.41, 4.274, 23.864], [-7.634, 4.271, 23.898], [-0.933, 2.47, 24.46], [-6.155, 2.471, 24.489], [-0.929, 6.082, 24.445], [-6.165, -1.14, 24.496], [-3.651, 2.47, 25.255], [-8.836, 2.469, 25.318], [-3.649, 6.076, 25.239], [-8.843, -1.144, 25.291]]}}, {"contact_face": "(101)", "contact_strains_percent": [1.7, -0.6], "area_angstrom2": 60.2, "formula": "Cd27S34Si24Ti29", "electron_barrier_eV": -0.26, "hole_barrier_eV": 2.42, "interface_energy_J_per_m2": -0.04, "rough_electron_barrier_at_the_opposite_face_eV": 0.09, "depth_of_the_deepest_atom_whose_bonding_differs_from_the_bulks_angstrom": 3.9, "k_mesh": [4, 4, 1], "largest_force_eV_per_angstrom": 0.092, "relaxation_settled": true, "thickest_mixed_layer_angstrom": 0.0, "contact_atoms": 53, "contact_atoms_over_3.6_angstrom_from_the_semiconductors": 32, "structure_from_the_learned_potential": {"lattice_angstrom": [[0.0, 7.223, 0.0], [-8.341, 0.0, 0.0], [-1.077, -0.325, 38.209]], "species": ["Si", "Ti", "Ti", "Si", "Si", "Si", "Si", "Si", "Si", "Si", "Ti", "Ti", "Ti", "Ti", "Ti", "Ti", "S", "S", "S", "S", "S", "Cd", "Cd", "Cd", "S", "S", "S", "S", "Cd", "Cd", "Cd", "Cd", "S", "S", "S", "S", "Cd", "Cd", "Cd", "Cd", "S", "S", "S", "S", "Cd", "Cd", "Cd", "Cd", "S", "S", "S", "S", "Cd", "Cd", "Cd", "Cd", "S", "S", "S", "S", "Cd", "Cd", "Cd", "Cd", "S", "S", "S", "Cd", "Cd", "Cd", "S", "Cd", "S", "S", "S", "S", "Ti", "S", "Ti", "Ti", "Ti", "Ti", "Ti", "Ti", "Si", "Si", "Si", "Si", "Si", "Si", "Si", "Ti", "Ti", "Si", "Ti", "Ti", "Ti", "Ti", "Ti", "Ti", "Si", "Si", "Si", "Si", "Si", "Si", "Si", "Si", "Ti", "Ti", "Ti", "Ti", "Ti", "Ti"], "cartesian_positions_angstrom": [[-7.671, 7.077, -16.498], [-5.821, 5.274, -16.504], [-5.823, 1.666, -16.503], [-7.688, 3.474, -16.423], [-2.976, 1.696, -16.104], [-2.976, 5.242, -16.094], [-4.371, 7.08, -15.432], [-4.415, 3.47, -15.398], [-8.092, 1.62, -14.95], [-8.103, 5.316, -14.936], [-1.633, 7.085, -14.931], [-1.559, 3.462, -14.669], [-6.443, 7.09, -14.036], [-6.51, 3.46, -13.93], [-3.895, 1.66, -13.645], [-3.923, 5.266, -13.63], [-2.507, 7.082, -12.593], [-0.159, 3.212, -12.556], [-2.95, 3.481, -12.509], [-5.953, 5.374, -12.341], [-5.835, 1.593, -12.32], [-0.093, 0.654, -11.92], [-4.519, 7.012, -10.95], [-8.261, 4.615, -10.504], [-8.323, 7.078, -9.326], [-1.981, 3.606, -8.972], [-6.362, 3.592, -8.946], [-4.158, 0.037, -8.597], [-4.152, 2.585, -8.068], [-2.01, 5.954, -8.022], [-0.02, 2.287, -8.01], [-6.302, 5.951, -7.999], [-6.256, 6.019, -5.5], [-8.341, 2.408, -5.5], [-2.085, 6.019, -5.5], [-4.17, 2.408, -5.5], [-4.17, 7.223, -4.666], [-6.256, 3.612, -4.666], [0.0, 0.0, -4.666], [-2.085, 3.612, -4.666], [-4.17, 7.223, -2.112], [-6.256, 3.612, -2.112], [0.0, 0.0, -2.112], [-2.085, 3.612, -2.112], [-6.256, 6.019, -1.277], [-8.341, 2.408, -1.277], [-2.085, 6.019, -1.277], [-4.17, 2.408, -1.277], [-6.256, 6.019, 1.277], [-8.341, 2.408, 1.277], [-2.085, 6.019, 1.277], [-4.17, 2.408, 1.277], [-4.17, 7.223, 2.112], [-6.256, 3.612, 2.112], [0.0, 0.0, 2.112], [-2.085, 3.612, 2.112], [-4.17, 7.223, 4.666], [-6.256, 3.612, 4.666], [0.0, 0.0, 4.666], [-2.085, 3.612, 4.666], [-6.256, 6.019, 5.5], [-8.341, 2.408, 5.5], [-2.085, 6.019, 5.5], [-4.17, 2.408, 5.5], [-4.048, 2.395, 8.007], [-6.337, 5.934, 8.04], [-8.298, 2.482, 8.042], [-4.279, 7.231, 8.63], [-6.165, 3.531, 8.924], [-8.236, 0.116, 8.933], [-2.067, 5.954, 8.737], [-2.004, 3.368, 9.303], [-4.701, 6.698, 11.203], [-4.933, 3.269, 11.227], [-7.723, 1.235, 11.284], [-2.232, 1.654, 11.326], [-2.174, 6.523, 11.354], [-0.085, 4.996, 11.441], [-6.926, 3.215, 12.432], [-6.771, 6.671, 12.461], [-4.182, 1.37, 12.74], [-4.282, 4.936, 12.865], [-0.839, 1.319, 13.44], [-0.787, 4.98, 13.781], [-2.637, 3.191, 13.778], [-2.658, 6.725, 13.832], [-6.352, 1.354, 14.162], [-6.378, 4.933, 14.258], [-7.789, 3.106, 14.918], [-7.744, 6.795, 14.921], [-3.068, 1.36, 15.252], [-4.934, 6.77, 15.32], [-4.944, 3.129, 15.334], [-3.094, 4.934, 15.336], [-1.567, 3.135, 16.342], [-1.561, 6.766, 16.316], [-7.234, 1.34, 16.743], [-7.261, 4.946, 16.743], [-3.84, 1.338, 17.735], [-3.843, 4.95, 17.766], [-5.714, 3.148, 17.764], [-5.71, 6.753, 17.757], [-1.064, 1.341, 18.116], [-1.078, 4.949, 18.121], [-2.414, 3.139, 18.919], [-2.406, 6.761, 18.914], [-6.111, 1.334, 19.269], [-6.116, 4.954, 19.271], [-7.985, 3.144, 19.297], [-7.981, 6.755, 19.271], [-4.583, 3.145, 20.28], [-4.564, 6.753, 20.289], [-1.916, 1.343, 20.708], [-1.922, 4.943, 20.706]]}, "structure_relaxed_in_r2scan": {"lattice_angstrom": [[0.0, 7.223, 0.0], [-8.341, 0.0, 0.0], [-1.164, -0.318, 38.201]], "species": ["Si", "Ti", "Ti", "Si", "Si", "Si", "Si", "Si", "Si", "Si", "Ti", "Ti", "Ti", "Ti", "Ti", "Ti", "S", "S", "S", "S", "S", "Cd", "Cd", "Cd", "S", "S", "S", "S", "Cd", "Cd", "Cd", "Cd", "S", "S", "S", "S", "Cd", "Cd", "Cd", "Cd", "S", "S", "S", "S", "Cd", "Cd", "Cd", "Cd", "S", "S", "S", "S", "Cd", "Cd", "Cd", "Cd", "S", "S", "S", "S", "Cd", "Cd", "Cd", "Cd", "S", "S", "S", "Cd", "Cd", "Cd", "S", "Cd", "S", "S", "S", "S", "Ti", "S", "Ti", "Ti", "Ti", "Ti", "Ti", "Ti", "Si", "Si", "Si", "Si", "Si", "Si", "Si", "Ti", "Ti", "Si", "Ti", "Ti", "Ti", "Ti", "Ti", "Ti", "Si", "Si", "Si", "Si", "Si", "Si", "Si", "Si", "Ti", "Ti", "Ti", "Ti", "Ti", "Ti"], "cartesian_positions_angstrom": [[-7.659, 7.075, -16.518], [-5.818, 5.266, -16.538], [-5.821, 1.663, -16.539], [-7.674, 3.464, -16.455], [-2.943, 1.678, -16.106], [-2.95, 5.248, -16.096], [-4.384, 7.075, -15.425], [-4.411, 3.461, -15.405], [-8.096, 1.627, -14.984], [-8.099, 5.298, -14.99], [-1.598, 7.07, -14.925], [-1.559, 3.455, -14.65], [-6.471, 7.08, -14.044], [-6.518, 3.438, -13.952], [-3.89, 1.644, -13.636], [-3.929, 5.271, -13.644], [-2.548, 7.075, -12.589], [-0.156, 3.207, -12.577], [-2.977, 3.494, -12.504], [-5.987, 5.33, -12.35], [-5.823, 1.622, -12.324], [-0.094, 0.576, -12.026], [-4.539, 6.983, -11.007], [-8.239, 4.683, -10.601], [-8.348, 7.112, -9.196], [-1.986, 3.628, -8.953], [-6.36, 3.614, -8.932], [-4.189, 0.034, -8.623], [-4.153, 2.586, -8.121], [-2.032, 5.976, -8.043], [-0.018, 2.293, -8.045], [-6.333, 5.973, -8.012], [-6.256, 6.019, -5.5], [-8.341, 2.408, -5.5], [-2.085, 6.019, -5.5], [-4.17, 2.408, -5.5], [-4.17, 7.223, -4.666], [-6.256, 3.612, -4.666], [0.0, 0.0, -4.666], [-2.085, 3.612, -4.666], [-4.17, 7.223, -2.112], [-6.256, 3.612, -2.112], [0.0, 0.0, -2.112], [-2.085, 3.612, -2.112], [-6.256, 6.019, -1.277], [-8.341, 2.408, -1.277], [-2.085, 6.019, -1.277], [-4.17, 2.408, -1.277], [-6.256, 6.019, 1.277], [-8.341, 2.408, 1.277], [-2.085, 6.019, 1.277], [-4.17, 2.408, 1.277], [-4.17, 7.223, 2.112], [-6.256, 3.612, 2.112], [0.0, 0.0, 2.112], [-2.085, 3.612, 2.112], [-4.17, 7.223, 4.666], [-6.256, 3.612, 4.666], [0.0, 0.0, 4.666], [-2.085, 3.612, 4.666], [-6.256, 6.019, 5.5], [-8.341, 2.408, 5.5], [-2.085, 6.019, 5.5], [-4.17, 2.408, 5.5], [-4.062, 2.402, 7.999], [-6.324, 5.949, 8.021], [-8.295, 2.484, 8.014], [-4.231, 7.217, 8.645], [-6.181, 3.547, 8.948], [-8.274, 0.104, 8.932], [-2.041, 5.929, 8.416], [-1.998, 3.413, 9.309], [-4.644, 6.673, 11.181], [-4.879, 3.255, 11.21], [-7.68, 1.22, 11.249], [-2.192, 1.671, 11.311], [-2.148, 6.548, 11.391], [-0.094, 5.003, 11.395], [-6.908, 3.248, 12.395], [-6.718, 6.666, 12.443], [-4.144, 1.367, 12.717], [-4.231, 4.923, 12.856], [-0.81, 1.314, 13.412], [-0.78, 4.967, 13.749], [-2.616, 3.188, 13.815], [-2.634, 6.737, 13.83], [-6.322, 1.351, 14.126], [-6.35, 4.93, 14.23], [-7.776, 3.111, 14.88], [-7.732, 6.782, 14.896], [-3.054, 1.352, 15.264], [-4.918, 6.768, 15.302], [-4.926, 3.12, 15.338], [-3.073, 4.946, 15.34], [-1.544, 3.133, 16.331], [-1.541, 6.776, 16.31], [-7.264, 1.353, 16.715], [-7.273, 4.939, 16.718], [-3.864, 1.344, 17.726], [-3.865, 4.953, 17.751], [-5.727, 3.147, 17.753], [-5.725, 6.756, 17.736], [-1.08, 1.34, 18.11], [-1.094, 4.952, 18.101], [-2.435, 3.144, 18.895], [-2.432, 6.762, 18.893], [-6.14, 1.336, 19.25], [-6.142, 4.954, 19.251], [-8.003, 3.148, 19.278], [-8.002, 6.754, 19.257], [-4.599, 3.14, 20.272], [-4.598, 6.756, 20.28], [-1.982, 1.352, 20.678], [-1.982, 4.949, 20.676]]}}], "notes_on_the_results": {"notes": ["in cells 1, 2 and 3 the two interfaces together are rich in the semiconductor's anions, as the search could choose among a face's endings and add atoms; a real contact with fewer to draw on could have another barrier", "at electron barriers under 0.18 eV the Fermi level is inside r²SCAN's own conduction band, whose electrons may hold the barrier up", "a negative interface energy may mean that the two crystals gain by reacting, or may come from where a free chemical potential was put in its range. The barrier is that of the arrangements found, and another search could give a different one", "the search could add or remove atoms at the chemical potentials given, as if from a reservoir, and the interface energy includes what that gained; had the two crystals been their only source, with pure elements left over, the same cells would give 1.05 J/m², or less if those elements reacted in turn", "the calculated gap is 0.2 to 0.4 eV narrower than the measured one"]}, "run_times": ["structure search with the learned potential PET-MAD, 5 runs (95 to 216 atoms): 433 to 1,701 s each on 16 vCPUs (AMD EPYC).", "r²SCAN relaxation in our DFT code, 3 runs (114 to 216 atoms): 159 to 454 s each on 16 vCPUs (AMD EPYC).", "r²SCAN single point in our DFT code (216 atoms): 296 s on 60 vCPUs (AMD EPYC).", "r²SCAN single point in our DFT code, 2 runs (114 to 164 atoms): 248 to 473 s each on 16 vCPUs (AMD EPYC, Intel Xeon)."]}